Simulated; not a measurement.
{"formula": "NaBa3TaO6", "space_group": "R-3c", "property": "point defect", "of": {"defect": "O vacancy"}, "method": {"name": "HSE06 supercell at one k-point, with the atoms held where r²SCAN left them after a search in PBEsol, and corrected for its size", "program": "VASP 6.6.1, with our DFT code for the band gap and the permittivities, and pydefect 0.10.1 for the correction", "known_error": "Seven anion vacancies' levels were 0.5 eV from measured ones on average."}, "notes": ["Charges from +2 to 0 were calculated, in a supercell of 66 atoms whose images lie 10.3 Å apart. There, at one mean-value k-point, away from Γ, VASP relaxed six defect structures with PBEsol, and then, with r²SCAN, the best at each charge that the defect held. A relaxation stops, often at its first step in the second functional, once it is predicted to gain under 4 meV more in the first or 8 meV in the second, and that gain is counted. One that runs out of steps may have up to 50 meV left. The size correction (after Kumagai and Oba) uses a static permittivity of 15 to 22 by axis.", "VASP then ran HSE06 on three of the defect's structures and on the perfect cell, with the atoms held. Those are the states that were stable in r²SCAN or might become so, and the hybrid hasn't tested any other charge. The valence-band top is the perfect cell's highest level, moved by r²SCAN's step from its k-point to the true top, and the gap of 4.9 eV is HSE06's by our DFT code. These values leave out spin–orbit coupling, which hardly changes the ground state's gap.", "In such a compound of Ta, HSE06's gap may be too wide as well as too narrow, and the levels' depths err with it.", "The remaining notes are on the crystal's structure and ground state.", "In a wide-gap oxide of Ti, V, Nb, Ta, Mo or W, the gap in r²SCAN is typically 0 to 15% below the measured edge of absorption, by our tests."], "caution": "Some of these results are doubtful; see the notes after them.", "values": {"host_band_gap_eV": 4.92, "stable_charges": [2, 1, 0], "further_charges_may_be_stable": true, "transition_levels": [{"charges": "+2/+1", "above_valence_band_eV": 3.08, "below_conduction_band_eV": 1.84}, {"charges": "+1/0", "above_valence_band_eV": 4.13, "below_conduction_band_eV": 0.79}]}, "structure": {"cell": {"a": 10.296, "c": 11.936}, "sites": [["Na", "6a", 0, 0, 0.25], ["Ba", "18e", 0.3513, 0, 0.25], ["Ta", "6b", 0, 0, 0], ["O", "36f", 0.0202, 0.1683, 0.4021]], "relaxed_in": "r²SCAN", "starting_structure": "a calculated one from the Materials Project"}, "ground_state": {"method": "r²SCAN", "program": "our DFT code", "energy_above_hull_meV_per_atom": 0, "magnetic_order": "none"}, "notes_on_the_results": {"notes": ["As the Fermi level rises through the gap, the defect's charge goes from +2 to +1, then 0. (+2/+1) lies 3.08 eV above the valence-band top and 1.84 eV below the conduction-band bottom. (+1/0) lies 4.13 eV above the valence-band top and 0.79 eV below the conduction-band bottom. No negative state was found to be stable in the gap.", "Counting from the valence-band top, the study from r²SCAN's energies, in the same gap, has (+2/+1) at 3.06 eV; (+1/0) at 4.14 eV.", "At a charge of +2, its nearest Ta (at first 2.01 Å away) moves about 0.2 Å outwards, and its nearest Na (at first 2.45 Å away) moves about 0.15 Å outwards. At a charge of +1, with one unpaired electron and 59% of the atoms' spin on one Ta and three Ba, its nearest Ta (at first 2.01 Å away) moves about 0.15 Å outwards, and its nearest Na (at first 2.45 Å away) moves about 0.1 Å outwards. At a charge of 0, its nearest Ta (at first 2.01 Å away) moves about 0.1 Å outwards, and its nearest Na (at first 2.45 Å away) moves about 0.05 Å outwards.", "No run was made at a negative charge, since the search stops where PBEsol shows no level of the defect's own for more electrons, so such a state isn't ruled out."]}, "run_times": {"this_property": ["Our DFT code, r²SCAN single point (22 atoms, 32 k-points): 14 s on 4 vCPUs (Intel Xeon).", "Our DFT code, HSE06 single point with band energies (22 atoms, 3×3×3 k-mesh, bands at 1 k-point): 92 s on 16 vCPUs (Intel Xeon).", "Our DFT code, r²SCAN single point with band energies (22 atoms, 54 k-points, bands at 4 k-points): 16 s on 4 vCPUs (Intel Xeon).", "Our DFT code, r²SCAN DFPT Γ-point phonons, permittivity and Born charges with their ground state (22 atoms, 32 k-points, further k-points of its own for the field's response): 48 s on 16 vCPUs (AMD EPYC).", "pydefect, finite-size charge corrections, 8 runs: 2 to 7 s each on 4 vCPUs, summing to 23 s.", "Its runs, timed or not, include those on the perfect crystal, and the semilocal search for the defect's structures."]}}